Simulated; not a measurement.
{"formula": "K3PaSn2S6", "space_group": "C2/m", "property": "point defect", "of": {"defect": "Pa on Sn's site"}, "method": {"name": "HSE06 supercell at one k-point, with the atoms held where r²SCAN+rVV10 left them after a search in PBEsol, and corrected for its size", "program": "VASP 6.6.1, with our DFT code for the band gap and the permittivities, and pydefect 0.10.1 for the correction"}, "notes": ["Charges from +3 to −1 were calculated, in a supercell of 48 atoms whose images lie 11.2 Å apart. There, at one mean-value k-point, away from Γ, VASP relaxed 21 defect structures with PBEsol, and then, with r²SCAN+rVV10, the best at each charge that the defect held. A relaxation stops, often at its first step in the second functional, once it is predicted to gain under 4 meV more in the first or 8 meV in the second, and that gain is counted. One that runs out of steps may have up to 50 meV left. The size correction (after Kumagai and Oba) uses a static permittivity of 7 to 42 by axis.", "Each charge's spin was chosen at a k-point that splits degenerate levels, and in PBEsol unless another came close there, so a higher one may be the true one. Only the nearest neighbours are listed, so longer bonds may be left out.", "The remaining notes are on the crystal's structure and ground state.", "Few compounds of Pa have been made, so a missing competing phase is likelier than usual.", "The gap in r²SCAN+rVV10 is typically 20 to 30% too narrow, by our tests.", "With spin–orbit coupling a gap in r²SCAN+rVV10 is usually too narrow, so it needn't be nearer the real one than the gap without."], "caution": "Some of these results are doubtful; see the notes after them.", "values": {"host_band_gap_eV": 2.06, "stable_charges": [3, 2, 1, 0], "transition_levels": [{"charges": "+3/+2", "above_valence_band_eV": 0.46, "below_conduction_band_eV": 1.6}, {"charges": "+2/+1", "above_valence_band_eV": 1.23, "below_conduction_band_eV": 0.83}, {"charges": "+1/0", "above_valence_band_eV": 1.5, "below_conduction_band_eV": 0.56}]}, "structure": {"cell": {"a": 7.24, "b": 12.52, "c": 7.479, "beta": 108.74}, "sites": [["K", "2a", 0, 0, 0], ["K", "4g", 0, 0.3246, 0], ["Pa", "2d", 0, 0.5, 0.5], ["Sn", "4h", 0, 0.1653, 0.5], ["S", "4i", 0.2609, 0, 0.7071], ["S", "8j", 0.2228, 0.3454, 0.7049]], "relaxed_in": "r²SCAN+rVV10", "starting_structure": "a calculated one from the Alexandria database"}, "ground_state": {"method": "r²SCAN+rVV10", "program": "our DFT code", "energy_above_hull_meV_per_atom": 0, "magnetic_order": "none"}, "notes_on_the_results": {"notes": ["VASP then ran HSE06 on four of the defect's structures and on the perfect cell, with the atoms held. Those are the states that were stable in r²SCAN or might become so, with any other spin that lay lowest in PBEsol but that neither of the two could hold, and the hybrid hasn't tested any other charge. The valence-band top is the perfect cell's highest level, moved by r²SCAN's step from its k-point to the true top, and the gap of 2.1 eV is HSE06's by our DFT code. These values leave out spin–orbit coupling, which narrows the ground state's gap by 0.16 eV.", "As the Fermi level rises through the gap, the defect's charge goes from +3 to +2, then +1, then 0. (+3/+2) lies 0.46 eV above the valence-band top and 1.60 eV below the conduction-band bottom. (+2/+1) lies 1.23 eV above the valence-band top and 0.83 eV below the conduction-band bottom. (+1/0) lies 1.50 eV above the valence-band top and 0.56 eV below the conduction-band bottom. No negative state was found to be stable in the gap.", "Counting from the valence-band top, the study from r²SCAN+rVV10's energies, in the same gap, has (+3/+2) at 0.46 eV; (+2/0) at 1.13 eV.", "At a charge of +3, it has 6 S at 2.67 Å, where Sn had 6 S at 2.90 Å. At a charge of +2, with one unpaired electron and 94% of the atoms' spin on one Pa, it has 6 S at 2.75 Å, where Sn had 6 S at 2.90 Å. At a charge of +1, with two unpaired electrons and 93% of the atoms' spin on two Pa, it has 6 S at 2.75 Å, where Sn had 6 S at 2.90 Å. At a charge of 0, with three unpaired electrons and 93% of the atoms' spin on three Pa, it has 6 S at 2.74 Å, where Sn had 6 S at 2.90 Å.", "At a charge of 0, HSE06 leaves a force of 1.1 eV/Å, net of any in the perfect cell, on an atom, so that state might gain up to some tenths of an eV by relaxing.", "Where Pa has a partly filled d or f shell, its levels are less sure, since its structures and spins come from semilocal functionals, and a hybrid too can misplace such a shell. Much of the conduction-band bottom lies on Pa, whose 5f levels r²SCAN+rVV10 misplaces, so the defect's levels are less sure than usual."], "on_the_method": {"known_error": "This sort of defect wasn't checked systematically, but donors' levels deeper than 0.1 eV were 0.3 eV from measured ones on average, and anion vacancies' 0.5 eV."}}, "run_times": {"this_property": ["Our DFT code, r²SCAN single point, 2 runs (12 atoms): 7 s (30 k-points) and 18 s (5×5×5 k-mesh) on 4 vCPUs (AMD EPYC).", "Our DFT code, r²SCAN single point with band energies, 2 runs (12 atoms, 30 k-points): 7 s (bands at 56 k-points) and 9 s (bands at 77 k-points) on 16 vCPUs (AMD EPYC).", "Our DFT code, r²SCAN single point with band energies (12 atoms, 63 k-points, bands at 4 k-points): 15 s on 4 vCPUs (AMD EPYC).", "Our DFT code, HSE06 single point with band energies (12 atoms, 60 k-points, bands at 4 k-points): 3.3 min on 16 vCPUs (Intel Xeon).", "Our DFT code, r²SCAN DFPT Γ-point phonons, permittivity and Born charges with their ground state (12 atoms, 84 k-points, 128-point k-mesh for the field's response in a reduced basis, 1,152-point k-mesh for the sum of the electric susceptibility): 14 min on 16 vCPUs (AMD EPYC).", "pydefect, finite-size charge corrections, 26 runs: 2 to 4 s each on 4 vCPUs, summing to 61 s.", "Its runs, timed or not, include those on the perfect crystal, and the semilocal search for the defect's structures."]}}